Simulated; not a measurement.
{"formula": "MgHg2CdTe4", "space_group": "I-42m", "property": "spin–orbit splittings at the band edges", "method": {"name": "r²SCAN with spin–orbit coupling", "program": "dft", "known_error": "In our tests on 11 semiconductors with no atom heavier than tellurium, r²SCAN's split-off energies were typically 5% under the measured ones (in Carrier and Wei, arXiv:cond-mat/0403409), while its gaps are usually too narrow, and its spin splittings have had only one test against measurement (Sakano et al., arXiv:1205.3005)."}, "notes": ["The bands, and so the gap, were made self-consistent with spin–orbit coupling, with no atom moved.", "The remaining notes are on the crystal's structure and ground state.", "The ground state's two gaps alone don't show whether spin–orbit coupling has inverted the bands.", "Without spin–orbit coupling, a narrow gap in r²SCAN+rVV10 of a compound of Sb, Te, Hg or Tl can be too wide as well as too narrow.", "With spin–orbit coupling a gap in r²SCAN+rVV10 is usually too narrow, unless the bands are inverted, so it needn't be nearer the real one than the gap without."], "structure": {"cell": {"a": 6.514, "c": 12.956}, "sites": [["Mg", "2a", 0, 0, 0], ["Hg", "4d", 0, 0.5, 0.25], ["Cd", "2b", 0, 0, 0.5], ["Te", "8i", 0.2474, 0.2474, 0.123]], "relaxed_in": "r²SCAN+rVV10", "starting_structure": "a calculated one from the Alexandria database"}, "values": {"r²SCAN_gap_without_the_coupling_eV": 0.75, "r²SCAN_gap_with_the_coupling_eV": 0.51, "valence_top_at": "Γ", "conduction_bottom_at": "Γ", "valence_split_off_energy_eV": 0.79, "valence_spin_splitting_meV": 1, "valence_spin_splitting_coefficient_α_eV_Å": 0.27, "conduction_spin_splitting_meV": 0, "conduction_spin_splitting_coefficient_α_eV_Å": 0.09}, "ground_state": {"method": "r²SCAN+rVV10", "program": "dft", "energy_above_hull_meV_per_atom": 11, "magnetic_order": "none"}, "notes_on_the_results": {"notes": ["Without the coupling, the valence edge at Γ has three levels within 41 meV. With it, the second pair of levels there lies 22 meV lower than the first, and the third 798 meV lower. That fits one threefold level which the crystal field has split, with a split-off energy of 787 meV, though the levels' orbitals weren't examined.", "Without the coupling, the conduction edge isn't a threefold level that lies clear of the other bands, so it gets no split-off energy.", "Spins at the valence edge: the band's two branches lie 1.3 meV apart. Near Γ they part by 2αk, with a linear coefficient α of 0.27 eV Å across [0 0 1] and next to nothing along it. The two branches carry next to no spin. What they have is about 2% of a full spin, and its share on one axis, 50%, doesn't count.", "Spins at the conduction edge: the band's two branches lie within 1 meV of each other. Near Γ they part by 2αk, with a linear coefficient α of 0.09 eV Å across [0 0 1] and next to nothing along it. The spins turn the opposite way to k as k goes round the point, in Dresselhaus's pattern. Their component along any one axis makes up at most 50% of their squared length, with each direction of k weighted by its splitting squared."]}, "run_times": {"this_property": ["r²SCAN single point, 2 runs (8 atoms): 8 s (32 k-points) and 13 s (147 k-points) on 4 vCPUs (AMD EPYC).", "r²SCAN single point with band energies, 2 runs (8 atoms, 75 k-points): 12 s (bands at 3 k-points) and 32 s (bands at 61 k-points) on 4 vCPUs (AMD EPYC).", "r²SCAN+SOC single point with band energies (8 atoms, 75 k-points, with a search for the band edges): 3.1 min on 16 vCPUs (Intel Xeon).", "Together these used 54 vCPU-minutes."]}}